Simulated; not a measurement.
{"formula": "La5Ag4", "space_group": "C2/m", "property": "electric field gradients and quadrupole couplings", "method": {"name": "r²SCAN", "program": "dft", "known_error": "In our tests on 74 crystals, none a known magnet or with a U, 83 quadrupole couplings lay typically 10% from the measured ones, but small ones can be far off, and in four salts with nearly degenerate d orbitals Fe's Mössbauer splittings were mostly 1.6 to 3 times too large."}, "notes": ["The gradients are for atoms at rest. Vzz is the tensor's principal value of largest size. A coupling is the size of eQVzz/h, for the isotope's tabulated quadrupole moment Q (Stone, IAEA, INDC(NDS)-0833, 2021). A site's number counts its element's sites in the structure's order.", "The gradients are those of the magnetic state, whose order, uneven filling of the orbitals or slight distortion can give a site a gradient or an asymmetry that the structure's symmetry forbids. Where it makes a site's atoms differ, the largest is given. An NQR line leaves out the hyperfine field of that order, which would split it.", "The remaining notes are on the crystal's structure and ground state.", "r²SCAN can give a metal moments that are too large, or that the real one lacks, and can choose the wrong order."], "caution": "Some of these results are doubtful; see the notes after them.", "values": {"sites": {"La1": {"Vzz_1e21_V_per_m2": 11.3, "asymmetry": 0.43, "Vzz_axis": "at 85° to its shortest bond (to Ag)", "isotope": "139La", "quadrupole_coupling_size_MHz": 56.2, "highest_NQR_line_MHz": 11.8}, "La2": {"Vzz_1e21_V_per_m2": -2.96, "asymmetry": 0.69, "Vzz_axis": "at 47° to its shortest bond (to Ag)", "isotope": "139La", "quadrupole_coupling_size_MHz": 14.7, "highest_NQR_line_MHz": 3.0}, "La3": {"Vzz_1e21_V_per_m2": 3.5, "asymmetry": 0.28, "Vzz_axis": "at 47° to its shortest bond (to Ag)", "isotope": "139La", "quadrupole_coupling_size_MHz": 17.4, "highest_NQR_line_MHz": 3.71}, "Ag1": {"Vzz_1e21_V_per_m2": 8.37, "asymmetry": 0.34}, "Ag2": {"Vzz_1e21_V_per_m2": 10.8, "asymmetry": 0.23}}}, "structure": {"cell": {"a": 12.301, "b": 4.077, "c": 11.532, "beta": 109.39}, "sites": [["La", "2a", 0, 0, 0], ["La", "4i", 0.1147, 0, 0.3914], ["La", "4i", 0.239, 0, 0.829], ["Ag", "4i", 0.3939, 0, 0.3943], ["Ag", "4i", 0.4667, 0, 0.1824]], "relaxed_in": "r²SCAN", "starting_structure": "a calculated one from the Alexandria database"}, "ground_state": {"method": "r²SCAN", "program": "dft", "energy_above_hull_meV_per_atom": 41, "magnetic_order": "antiferromagnetic"}, "notes_on_the_results": {"notes": ["At Ag1 and Ag2, a coarser mesh of k-points may change the gradient by up to a quarter, or by 0.04 × 10²¹ V/m² where it is small."]}, "run_times": {"this_property": ["r²SCAN single point with electric field gradients, 2 runs (18 atoms, spin-polarised): 2.0 min (192 k-points) and 4.1 min (441 k-points) on 16 vCPUs (AMD EPYC)."]}}